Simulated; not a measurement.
{"material": "amorphous SiO₂/largely crystalline HfO₂ with an oxide layer of 50% Hg and 50% Lu", "family": "dipole layers between amorphous silica and largely crystalline hafnia", "design": {"dopant": "Lu", "codopant": "Hg", "share": 50}, "added_cations_1e14_per_cm2": {"Hg": 3.63, "Lu": 3.63}, "method": "Learned potentials made this structure. NEP89 quenched the two films, and PET-MAD relaxed them, and then, with every mass set to 25 u, melted the middle of the stack at 5000 K, held it at 3200 K for 4.5 ps, cooled it to 1400 K in 9 ps and then to 100 K, and relaxed it. r²SCAN at 500 eV (PAW, Γ point, dipole correction) then relaxed it for up to 12 steps, towards 0.12 eV/Å. Atoms tagged 0 stayed where the potentials put them, and those tagged 2 moved as one body. The undoped stacks' and crystalline oxides' values were calculated beforehand in the DFT code, with the same PAW files. A threshold shift is the vacuum step of a blank, which is the same stack with a layer of HfO₂, less this stack's.", "check_against_measurements": "This method missed its check: for six elements, differences between mean shifts were 0.32 V off, where 0.25 was allowed and predicting no change gives 0.44. That supports a large change's direction, and not its size. The other quantities are unchecked. No measured shift was compared for Hg. No measured shift was compared for Lu.", "limits": "There is no silicon channel, gate metal or fixed charge, and the layer was put at the interface by hand. The potentials have no explicit long-range electrostatics. PET-MAD's energies favour large dipoles more than r²SCAN's do, so it probably exaggerates differences between layers. The slab's free faces can set its gap. The melt's height is fixed by an assumed volume for each oxide, which the added thickness mostly repeats.", "note": "This is one small glass. Its step scatters from glass to glass by 0.6 to 1.2 V, depending on the layer, so only the mean of many is a prediction. A state's shares are as the DFT code divides it among the atoms, and another division would give other shares.", "zero_of_the_shifts": "The blank only adds HfO₂ to HfO₂, which should shift nothing, yet its vacuum step lies 0.26 ± 0.05 V from that of the stack with no layer, for an unknown cause. So the zero of these shifts is unsure by about that much, and those from the blank were mostly more negative than the measured ones.", "left_out_of_the_mean_because": "the gap was under 0.2 eV", "r2SCAN": {"vacuum_step_hafnia_less_silica_eV": -0.984, "slab_gap_eV": 0.017, "highest_filled_state_shares": {"O": 0.85, "Si": 0.0, "Hf": 0.03, "Lu": 0.01, "Hg": 0.11}, "lowest_empty_state_shares": {"O": 0.84, "Si": 0.0, "Hf": 0.03, "Lu": 0.04, "Hg": 0.1}, "threshold_shift_V": -0.608, "largest_force_left_eV_per_angstrom": 0.1, "dopants": {"Hg": {"effective_coordination_number": 2.68, "oxygen_bond_angstrom": 2.202, "share_of_its_oxygens_on_Si": 0.5, "share_of_its_oxygens_on_Hf": 0.4}, "Lu": {"effective_coordination_number": 4.94, "oxygen_bond_angstrom": 2.163, "share_of_its_oxygens_on_Si": 0.4, "share_of_its_oxygens_on_Hf": 0.7}}, "Si_O_Si_bridges": 43, "oxygens_on_one_Si": 10, "O_O_bonds": 0}, "structure_from_the_learned_potentials": {"cell_angstrom": [10.5, 10.5, 29.0], "elements": "O O O Si O Si O Si O O O Si Si O Si O Si O O Si O O O Si Si O O O Si Si O Si O Si O Si O Si O Si O O Si O Si O O O O Si O O O O O O O O O O Si O Si O Si O O O O O Si O O O O O Hf O Hf Hf Hf Hf O O O O Hf O O Hf O O Hf O O Hf O O Hf O O O Hf O O O O Hf O Hf Hf O O O Hf O Hf O Hf O Hf O O Hf O O O O O O O O O O Hf Hf O Hf O Hf O O Hf O O O Lu O O Lu Lu O O Hg O Hg Hg O O O Hg Lu", "tags": "000101100101110000010110110111000110101010011011010010101100001101010001111121112211212122222212221121112121221222111212111222212112112122122112111111111111111111", "positions_angstrom": [[5.747, 2.725, 7.596], [1.735, 3.892, 5.627], [0.318, 4.396, 7.774], [6.212, 3.148, 9.113], [6.294, 5.914, 7.456], [4.939, 4.252, 11.564], [0.626, 3.533, 12.115], [0.259, 4.372, 6.147], [9.318, 0.576, 5.366], [6.494, 6.792, 14.288], [5.131, 6.697, 5.36], [9.642, 9.762, 10.61], [0.618, 5.015, 9.252], [1.726, 0.034, 15.917], [8.843, 1.992, 6.026], [10.344, 5.91, 5.743], [7.461, 5.685, 8.558], [9.013, 8.357, 6.006], [1.593, 8.544, 7.73], [6.904, 8.125, 10.409], [6.5, 4.325, 5.405], [5.668, 8.894, 9.683], [9.743, 10.04, 12.202], [5.953, 2.95, 6.007], [1.498, 8.086, 9.27], [6.543, 7.986, 11.967], [3.918, 0.04, 8.593], [1.882, 4.34, 10.019], [9.614, 4.154, 11.729], [4.236, 8.943, 8.946], [9.634, 3.344, 5.536], [9.035, 6.769, 6.208], [1.346, 0.962, 8.398], [2.003, 4.34, 11.668], [6.081, 3.346, 12.298], [6.416, 5.857, 5.827], [0.429, 8.902, 10.15], [2.049, 9.017, 6.247], [6.637, 1.959, 10.144], [10.226, 0.905, 8.429], [7.133, 6.623, 9.827], [4.352, 7.884, 7.699], [3.193, 3.701, 6.356], [1.018, 6.572, 9.168], [5.615, 7.098, 12.963], [0.735, 9.336, 5.39], [2.998, 8.383, 9.868], [3.473, 3.635, 11.936], [9.304, 1.963, 7.595], [7.164, 2.225, 11.704], [8.743, 6.346, 7.78], [9.842, 10.011, 7.702], [8.658, 2.835, 11.604], [4.4, 3.028, 5.442], [8.27, 8.987, 10.264], [3.531, 5.275, 6.836], [5.14, 4.078, 9.94], [1.491, 3.824, 16.596], [7.236, 1.981, 5.691], [2.794, 10.474, 6.355], [9.833, 9.723, 6.102], [7.792, 6.409, 5.252], [10.191, 6.582, 16.237], [5.134, 5.761, 12.115], [3.943, 6.858, 6.463], [9.718, 0.747, 9.943], [7.516, 4.09, 8.875], [8.973, 5.176, 12.748], [2.828, 7.73, 5.649], [3.059, 2.506, 7.478], [2.815, 0.906, 7.707], [7.118, 1.029, 12.758], [2.644, 0.452, 19.597], [1.391, 6.188, 18.553], [7.404, 10.234, 18.496], [2.099, 2.841, 20.073], [0.458, 5.572, 23.317], [0.752, 2.312, 14.808], [10.454, 10.275, 16.766], [0.732, 1.292, 19.623], [2.209, 8.236, 22.213], [7.457, 5.573, 23.317], [10.186, 7.893, 17.262], [9.214, 6.943, 14.982], [7.458, 6.825, 21.734], [5.572, 8.295, 20.14], [9.207, 8.236, 22.216], [2.281, 8.325, 20.073], [7.455, 4.101, 21.93], [5.704, 2.985, 22.219], [0.456, 9.351, 21.93], [9.206, 4.425, 23.745], [7.458, 0.32, 23.323], [7.455, 1.574, 21.742], [4.341, 7.861, 13.578], [0.457, 0.319, 23.324], [5.712, 9.673, 23.745], [2.207, 4.423, 23.747], [9.995, 3.066, 16.284], [5.233, 0.479, 19.455], [7.46, 9.354, 21.926], [6.314, 4.71, 15.872], [2.362, 1.954, 16.189], [3.77, 3.023, 15.22], [5.702, 1.617, 23.696], [5.92, 1.518, 15.564], [2.205, 6.865, 23.685], [0.512, 7.842, 19.262], [5.707, 6.868, 23.687], [3.956, 5.572, 23.315], [3.938, 2.172, 19.454], [3.954, 4.099, 21.927], [9.205, 9.671, 23.748], [9.208, 1.615, 23.696], [5.736, 0.211, 17.252], [9.232, 7.95, 20.092], [5.615, 7.582, 16.077], [2.204, 1.613, 23.698], [5.301, 3.29, 16.569], [5.704, 4.427, 23.741], [3.964, 9.348, 19.53], [0.778, 1.742, 17.643], [3.956, 1.466, 17.436], [2.205, 2.982, 22.222], [0.457, 6.824, 21.732], [3.957, 6.825, 21.732], [2.209, 9.67, 23.743], [5.752, 2.851, 20.168], [9.209, 6.866, 23.689], [9.232, 2.113, 19.851], [3.818, 6.51, 16.106], [0.457, 1.572, 21.74], [6.815, 7.109, 17.453], [9.434, 9.982, 15.033], [9.205, 2.984, 22.221], [2.562, 5.358, 17.251], [3.954, 1.574, 21.74], [5.71, 8.236, 22.213], [6.587, 2.22, 17.828], [3.959, 0.32, 23.323], [3.962, 9.352, 21.929], [0.26, 9.908, 18.802], [7.297, 1.531, 19.561], [0.457, 4.099, 21.93], [3.953, 4.008, 18.026], [1.224, 6.356, 15.768], [7.993, 5.149, 14.677], [9.834, 4.818, 10.228], [9.072, 1.3, 16.713], [7.829, 0.924, 14.848], [7.379, 8.177, 19.131], [9.495, 5.1, 16.557], [4.54, 9.031, 17.618], [9.764, 8.282, 13.518], [2.028, 5.727, 12.432], [2.911, 9.998, 13.249], [0.158, 1.032, 13.359], [6.366, 9.474, 15.777], [8.604, 3.033, 14.847], [1.509, 8.531, 13.461], [4.612, 1.356, 13.647], [2.514, 6.845, 14.101]]}, "structure_after_r2SCAN": {"cell_angstrom": [10.5, 10.5, 29.0], "elements": "O O O Si O Si O Si O O O Si Si O Si O Si O O Si O O O Si Si O O O Si Si O Si O Si O Si O Si O Si O O Si O Si O O O O Si O O O O O O O O O O Si O Si O Si O O O O O Si O O O O O Hf O Hf Hf Hf Hf O O O O Hf O O Hf O O Hf O O Hf O O Hf O O O Hf O O O O Hf O Hf Hf O O O Hf O Hf O Hf O Hf O O Hf O O O O O O O O O O Hf Hf O Hf O Hf O O Hf O O O Lu O O Lu Lu O O Hg O Hg Hg O O O Hg Lu", "tags": "000101100101110000010110110111000110101010011011010010101100001101010001111121112211212122222212221121112121221222111212111222212112112122122112111111111111111111", "positions_angstrom": [[5.747, 2.725, 7.596], [1.735, 3.892, 5.627], [0.318, 4.396, 7.774], [6.229, 3.122, 9.091], [6.294, 5.914, 7.456], [4.91, 4.097, 11.534], [0.615, 3.305, 12.029], [0.259, 4.372, 6.147], [9.318, 0.576, 5.366], [6.502, 6.496, 14.21], [5.131, 6.697, 5.36], [9.607, 9.67, 10.565], [0.659, 4.955, 9.251], [1.603, -0.308, 15.831], [8.843, 1.992, 6.026], [10.344, 5.91, 5.743], [7.461, 5.685, 8.558], [9.013, 8.357, 6.006], [1.593, 8.544, 7.73], [6.846, 8.079, 10.424], [6.5, 4.325, 5.405], [5.64, 8.878, 9.697], [9.723, 9.843, 12.175], [5.953, 2.95, 6.007], [1.505, 8.036, 9.254], [6.444, 7.888, 11.974], [3.918, 0.04, 8.593], [1.899, 4.188, 9.968], [9.625, 3.982, 11.662], [4.22, 8.943, 8.942], [9.634, 3.344, 5.536], [9.035, 6.769, 6.208], [1.346, 0.962, 8.398], [1.994, 4.119, 11.607], [6.071, 3.195, 12.252], [6.416, 5.857, 5.827], [0.375, 8.795, 10.102], [2.049, 9.017, 6.247], [6.635, 1.878, 10.054], [10.226, 0.905, 8.429], [7.102, 6.587, 9.841], [4.352, 7.884, 7.699], [3.193, 3.701, 6.356], [1.115, 6.496, 9.183], [5.59, 6.909, 12.946], [0.735, 9.336, 5.39], [2.983, 8.386, 9.871], [3.465, 3.415, 11.889], [9.304, 1.963, 7.595], [7.147, 2.084, 11.614], [8.743, 6.346, 7.78], [9.842, 10.011, 7.702], [8.64, 2.692, 11.517], [4.4, 3.028, 5.442], [8.209, 8.933, 10.268], [3.531, 5.275, 6.836], [5.124, 3.998, 9.919], [1.382, 3.433, 16.642], [7.236, 1.981, 5.691], [2.794, 10.474, 6.355], [9.833, 9.723, 6.102], [7.792, 6.409, 5.252], [10.157, 6.23, 16.135], [5.051, 5.608, 12.095], [3.943, 6.858, 6.463], [9.722, 0.67, 9.944], [7.516, 4.09, 8.875], [8.981, 4.983, 12.701], [2.828, 7.73, 5.649], [3.059, 2.506, 7.478], [2.815, 0.906, 7.707], [7.069, 0.828, 12.591], [2.557, 0.064, 19.417], [1.336, 5.826, 18.456], [7.342, 9.85, 18.38], [2.01, 2.435, 19.941], [0.362, 5.136, 23.173], [0.693, 2.063, 14.744], [10.355, 9.887, 16.685], [0.645, 0.905, 19.501], [2.114, 7.8, 22.068], [7.361, 5.137, 23.173], [10.157, 7.543, 17.153], [9.21, 6.632, 14.879], [7.363, 6.389, 21.589], [5.465, 7.879, 19.998], [9.112, 7.8, 22.071], [2.209, 7.939, 19.948], [7.36, 3.665, 21.785], [5.609, 2.549, 22.075], [0.361, 8.915, 21.785], [9.11, 3.989, 23.6], [7.363, -0.116, 23.179], [7.36, 1.138, 21.597], [4.354, 7.638, 13.687], [0.362, -0.117, 23.179], [5.616, 9.237, 23.6], [2.112, 3.987, 23.603], [9.894, 2.72, 16.203], [5.157, 0.083, 19.312], [7.364, 8.918, 21.782], [6.254, 4.3, 15.696], [2.252, 1.602, 16.131], [3.625, 2.72, 15.141], [5.607, 1.181, 23.552], [5.818, 1.188, 15.418], [2.11, 6.429, 23.541], [0.428, 7.469, 19.161], [5.612, 6.432, 23.543], [3.86, 5.136, 23.171], [3.852, 1.781, 19.314], [3.858, 3.663, 21.783], [9.11, 9.235, 23.603], [9.113, 1.179, 23.552], [5.676, -0.138, 17.115], [9.133, 7.544, 19.961], [5.515, 7.314, 15.957], [2.109, 1.177, 23.554], [5.217, 2.928, 16.444], [5.609, 3.991, 23.597], [3.886, 8.965, 19.377], [0.604, 1.339, 17.522], [3.884, 1.079, 17.292], [2.11, 2.546, 22.078], [0.361, 6.388, 21.588], [3.862, 6.389, 21.588], [2.114, 9.234, 23.598], [5.665, 2.443, 20.034], [9.114, 6.43, 23.545], [9.137, 1.752, 19.742], [3.787, 6.125, 16.051], [0.361, 1.136, 21.596], [6.779, 6.768, 17.254], [9.328, 9.622, 14.931], [9.11, 2.548, 22.077], [2.5, 4.983, 17.181], [3.859, 1.137, 21.596], [5.614, 7.8, 22.069], [6.497, 1.845, 17.701], [3.864, -0.116, 23.178], [3.866, 8.916, 21.785], [0.162, 9.528, 18.717], [7.216, 1.14, 19.43], [0.362, 3.663, 21.786], [3.889, 3.601, 17.929], [1.188, 5.943, 15.689], [7.954, 4.849, 14.588], [9.873, 4.736, 10.217], [8.942, 0.898, 16.53], [7.699, 0.554, 14.67], [7.278, 7.778, 18.989], [9.425, 4.771, 16.462], [4.487, 8.664, 17.451], [9.748, 8.005, 13.421], [2.0, 5.496, 12.381], [2.799, 9.747, 13.184], [0.095, 0.856, 13.258], [6.343, 9.183, 15.627], [8.538, 2.694, 14.729], [1.479, 8.204, 13.455], [4.496, 1.176, 13.455], [2.517, 6.532, 14.088]]}, "run_times": ["melt and quench of 2 cells with the learned potential PET-MAD, 64 runs (162 atoms): 2,402 to 5,779 s each on 4 vCPUs (AMD EPYC, Intel Xeon).", "r²SCAN relaxation, 122 runs (162 atoms): 155 to 1,559 s each on 16 vCPUs (AMD EPYC, Intel Xeon).", "HSE06 single point, 3 runs (162 atoms): 502 to 911 s each on 16 vCPUs (AMD EPYC, Intel Xeon)."]}